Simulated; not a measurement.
{"formula": "CsLuNiSe3", "space_group": "P2_1/m", "property": "magnetic ground state among collinear orders", "method": {"name": "r²SCAN+rVV10", "program": "dft", "known_error": "On insulators without a U in our tests, it told rightly whether a magnet has a net moment or is an antiferromagnet in 124 of 135, missed measured ordered moments by 0.4 μB on average, and gave an order to 9 of 22 that really have none. Its competing phases and elements may have used any of our builds. Put on one zero, their energies agreed within 0.13 meV per atom in nine of ten, but about one magnetic run in fifty ended in another state."}, "notes": ["The moments are spins alone, and a site's is that within a sphere whose radius is about 0.4 of its atom's shortest bond.", "A label such as Se1 counts that element's sites, in the structure's order.", "r²SCAN's large moments can open a gap in a chalcogenide or pnictide of Fe, Co or Ni that is really a metal, as FeSe is, though a real gap may also be over twice as wide."], "caution": "Some of these results are doubtful; see the notes after them.", "structure": {"cell": {"a": 9.582, "b": 4.031, "c": 9.793, "beta": 112.38}, "sites": [["Cs", "2e", 0.2119, 0.25, 0.2433], ["Lu", "2e", 0.6688, 0.25, 0.1367], ["Ni", "2e", 0.0772, 0.25, 0.594], ["Se", "2e", 0.1259, 0.25, 0.8529], ["Se", "2e", 0.5214, 0.25, 0.8352], ["Se", "2e", 0.816, 0.25, 0.4528]], "relaxed_in": "r²SCAN+rVV10", "starting_structure": "a calculated one from the Open Quantum Materials Database"}, "values": {"magnetic_order": "antiferromagnetic", "kind_of_order_is_decided_in_this_method": true, "net_moment_μB_per_formula_unit": 0.0, "site_moments_μB": {"Ni": [1.05, -1.05], "Se1": [0.07, -0.07], "Se3": [0.07, -0.07]}, "list_of_orders": [{"order": "spins opposed in none of the Ni–Ni pairs at 2.73 Å, all at 8.87 Å and none at 9.16 Å", "energy_meV_per_magnetic_atom": -2.6}, {"order": "spins opposed in none of the Ni–Ni pairs at 2.73 Å, all at 8.87 Å and all at 9.16 Å", "energy_meV_per_magnetic_atom": -1.4}, {"order": "parallel spins", "energy_meV_per_magnetic_atom": 0}, {"order": "spins opposed in none of the Ni–Ni pairs at 2.73 Å, none at 8.87 Å and all at 9.16 Å", "energy_meV_per_magnetic_atom": 0.8}, {"order": "the ground state's order (spins opposed in half of the Ni–Ni pairs at 2.73 Å, half at 8.87 Å and half at 9.16 Å)", "energy_meV_per_magnetic_atom": 10.3}, {"order": "spins opposed in all of the Ni–Ni pairs at 2.73 Å, all at 8.87 Å and none at 9.16 Å", "energy_meV_per_magnetic_atom": 61}]}, "ground_state": {"method": "r²SCAN+rVV10", "program": "dft", "energy_above_hull_meV_per_atom": 53}, "notes_on_the_results": {"notes": ["By their coarse meshes of k-points, the list's energies can be several meV off.", "Spins are opposed in half of the Ni–Ni pairs at 2.75 Å. The spins form alternating (012) layers, 3.0 Å apart.", "This is the lowest state found from ten collinear starts. The list's distances and energies, per Ni, are from rougher runs with fewer k-points, on the structure relaxed from parallel spins. With the two compared states relaxed and with the full k-points, this state lies 4.3 meV per Ni below parallel spins. The order that is lowest in the list ends 1.9 meV per Ni above this one. The list leaves out further states, from +61 up.", "In its magnetic order, a distortion strains the crystal by up to 0.7% and shifts atoms by up to 0.03 Å, which is averaged out in the structure that is given."]}}